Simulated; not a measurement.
{"material": "amorphous SiO₂/largely crystalline HfO₂ with an oxide layer of 50% Be and 50% Nb, at 10.9×10¹⁴ cations/cm²", "family": "thinner and thicker dipole layers between amorphous silica and largely crystalline hafnia", "design": {"dopant": "Nb", "codopant": "Be", "share": 50, "cations": 12}, "added_cations_1e14_per_cm2": {"Be": 5.44, "Nb": 5.44}, "method": "Learned potentials made this structure. NEP89 quenched the two films, and PET-MAD relaxed them, and then, with every mass set to 25 u, melted the middle of the stack at 5000 K, held it at 3200 K for 4.5 ps, cooled it to 1400 K in 9 ps and then to 100 K, and relaxed it. r²SCAN at 500 eV (PAW, Γ point, dipole correction) then relaxed it for up to 12 steps, towards 0.12 eV/Å. Atoms tagged 0 stayed where the potentials put them, and those tagged 2 moved as one body. The undoped stacks' and crystalline oxides' values were calculated beforehand in the DFT code, with the same PAW files. A threshold shift is the vacuum step of a blank, which is the same stack with a layer of HfO₂, less this stack's. The blank's layer has as many cations as this one. What HSE06 adds to the blank is taken from a blank with eight. No cell was tested for whether bonds still join the silica to the hafnia.", "check_against_measurements": "At this dose the method failed its check. With La, Al and Y, mean shifts from the blank were 0.37 V off, where predicting no shift gives 0.29, though the three came out in the measured order. From the stack with no layer, which wasn't the check's zero, they were 0.20 V off. The measured values were interpolated or scaled from other doses, and the other elements and quantities are unchecked at this one. No measured shift was compared for Be. No measured shift was compared for Nb.", "limits": "There is no silicon channel, gate metal or fixed charge, and the layer was put at the interface by hand. The potentials have no explicit long-range electrostatics. PET-MAD's energies favour large dipoles more than r²SCAN's do, so it probably exaggerates differences between layers. The slab's free faces can set its gap. The melt's height is fixed by an assumed volume for each oxide, which the added thickness mostly repeats.", "note": "This is one small glass. Its step scatters from glass to glass by 0.6 to 1.2 V, depending on the layer, so only the mean of many is a prediction. A state's shares are as the DFT code divides it among the atoms, and another division would give other shares.", "zero_of_the_shifts": "The blank only adds HfO₂ to HfO₂, which should shift nothing, yet its vacuum step lies 0.41 ± 0.05 V from that of the stack with no layer, for an unknown cause. So the zero of these shifts is unsure by about that much, and those from the blank were mostly more negative than the measured ones. This layer's mean shift is negative from the blank and positive from the stack with no layer, so the calculation doesn't show which way it moves a threshold.", "threshold_shift_of_all_cells_V": {"mean": -0.128, "standard_error": 0.07, "cells": 126, "mean_from_the_stack_with_no_layer": 0.292}, "r2SCAN": {"vacuum_step_hafnia_less_silica_eV": -1.756, "slab_gap_eV": 3.188, "highest_filled_state_shares": {"O": 0.94, "Si": 0.0, "Hf": 0.05, "Be": 0.0, "Nb": 0.0}, "lowest_empty_state_shares": {"O": 0.31, "Si": 0.0, "Hf": 0.05, "Be": 0.0, "Nb": 0.63}, "threshold_shift_V": 0.61, "largest_force_left_eV_per_angstrom": 0.086, "dopants": {"Be": {"effective_coordination_number": 3.1, "oxygen_bond_angstrom": 1.579, "share_of_its_oxygens_on_Si": 0.31, "share_of_its_oxygens_on_Hf": 0.38}, "Nb": {"effective_coordination_number": 4.74, "oxygen_bond_angstrom": 1.912, "share_of_its_oxygens_on_Si": 0.21, "share_of_its_oxygens_on_Hf": 0.42}}, "Si_O_Si_bridges": 40, "oxygens_on_one_Si": 16, "O_O_bonds": 0}, "structure_from_the_learned_potentials": {"cell_angstrom": [10.5, 10.5, 30.0], "elements": "O Si Si O O Si Si O O Si O O Si O O O O O Si O O O O O O O O O Si O O Si O O O Si Si O O O Si O O O Si O O Si O O Si Si Si O Si O O O O Si O O Si Si Si O Si Si O O O O O O Hf O Hf Hf O O O O Hf Hf O Hf O O O O O O Hf Hf O O Hf Hf O O Hf O O Hf Hf O O O O Hf Hf O O Hf O O Hf O O O O O Hf O O Hf O Hf O Hf O O O O Hf O O O Hf O O O O Hf O Be Nb O O Nb Be O Nb Be Be O Be Nb O O O O O O O Nb O O Nb O O O O O O O Be", "tags": "011101000001011010001111010101010000000011110111101000111001010111011001112211222121221112221211221122122221111211211122121212111222221211221121111111111111111111111111111111111", "positions_angstrom": [[0.079, 10.281, 7.792], [6.194, 1.405, 11.336], [6.76, 6.428, 10.386], [1.076, 3.627, 9.956], [1.404, 2.57, 7.588], [6.965, 3.503, 9.2], [5.028, 10.358, 7.156], [2.867, 2.865, 5.478], [10.083, 4.404, 7.812], [9.795, 4.608, 6.2], [2.537, 8.238, 8.56], [2.872, 3.82, 14.387], [1.362, 2.436, 5.967], [9.066, 8.88, 12.558], [4.523, 8.061, 16.184], [9.0, 10.304, 5.633], [8.122, 6.795, 11.212], [5.268, 10.115, 8.735], [1.043, 3.939, 8.388], [8.203, 4.44, 5.849], [8.169, 9.419, 9.292], [6.212, 7.816, 9.718], [10.014, 2.852, 11.923], [0.326, 8.908, 10.25], [4.459, 1.349, 6.853], [7.726, 1.711, 11.86], [0.972, 0.906, 5.576], [3.197, 6.261, 12.007], [0.024, 10.211, 6.154], [8.597, 6.547, 13.837], [4.045, 9.175, 6.623], [3.043, 0.329, 19.857], [6.815, 3.069, 7.632], [0.403, 8.743, 5.633], [2.076, 5.134, 7.993], [9.358, 0.05, 8.844], [3.682, 5.298, 8.215], [0.218, 3.483, 5.44], [10.279, 6.094, 5.75], [7.656, 1.917, 5.513], [4.294, 5.279, 11.358], [10.204, 8.495, 18.66], [5.738, 5.939, 11.552], [2.075, 2.473, 12.099], [0.621, 7.326, 6.373], [3.986, 5.205, 9.784], [3.265, 6.217, 15.252], [6.538, 9.424, 9.606], [6.301, 10.337, 10.929], [2.228, 7.192, 6.163], [8.965, 2.172, 10.917], [4.264, 2.882, 6.324], [7.805, 0.562, 6.378], [8.265, 0.832, 7.923], [2.649, 4.799, 15.674], [5.982, 2.523, 10.117], [6.821, 5.147, 9.359], [6.435, 10.212, 6.374], [4.238, 3.925, 7.581], [1.618, 6.383, 11.762], [4.31, 6.599, 7.462], [1.273, 6.563, 10.206], [3.308, 7.849, 7.172], [0.934, 3.505, 11.554], [1.078, 7.871, 9.244], [9.716, 0.956, 10.136], [7.058, 3.302, 6.061], [8.065, 7.532, 12.682], [0.972, 4.975, 12.241], [5.545, 3.432, 5.444], [0.199, 7.421, 7.958], [8.444, 3.211, 9.801], [7.456, 5.101, 19.524], [3.462, 1.63, 19.036], [4.222, 3.778, 23.034], [0.34, 3.78, 24.509], [5.887, 9.039, 20.462], [3.194, 7.23, 19.189], [5.637, 5.532, 22.552], [3.108, 5.527, 22.746], [2.782, 0.276, 24.557], [1.113, 4.965, 16.136], [6.886, 2.026, 24.135], [0.762, 5.4, 20.486], [8.359, 5.528, 22.747], [6.886, 9.026, 24.135], [0.091, 2.454, 15.754], [2.47, 9.376, 19.263], [1.906, 3.658, 20.762], [8.031, 7.276, 24.559], [5.591, 3.78, 24.507], [5.635, 2.03, 22.549], [7.921, 6.286, 15.686], [1.637, 9.025, 24.136], [6.964, 0.198, 20.987], [1.63, 0.564, 20.673], [1.636, 5.526, 24.137], [4.223, 7.278, 23.036], [1.276, 2.983, 18.484], [7.63, 1.598, 17.153], [1.636, 2.027, 24.135], [0.341, 0.28, 24.508], [6.976, 2.313, 19.918], [9.474, 3.777, 23.035], [9.473, 7.279, 23.035], [0.34, 7.282, 24.511], [0.386, 2.031, 22.551], [8.451, 4.517, 16.728], [9.826, 3.844, 20.977], [8.63, 6.854, 19.243], [5.72, 5.641, 20.449], [3.109, 9.026, 22.747], [10.038, 5.446, 18.779], [7.439, 3.511, 18.299], [8.032, 0.276, 24.557], [4.584, 3.954, 20.805], [8.142, 0.74, 19.363], [4.88, 8.491, 18.693], [2.781, 7.274, 24.559], [3.108, 2.029, 22.746], [2.199, 5.44, 19.054], [8.358, 9.028, 22.747], [10.476, 3.874, 17.295], [2.782, 3.776, 24.56], [9.723, 7.279, 20.9], [9.472, 0.278, 23.034], [4.301, 10.485, 20.853], [3.353, 3.731, 19.1], [7.042, 7.401, 20.458], [4.222, 0.278, 23.034], [5.59, 0.282, 24.508], [0.387, 5.532, 22.552], [8.358, 2.029, 22.745], [5.59, 7.281, 24.51], [0.672, 9.061, 20.418], [0.387, 9.031, 22.551], [1.743, 8.436, 15.19], [4.587, 5.728, 18.855], [6.887, 5.526, 24.136], [5.637, 9.03, 22.552], [4.48, 7.345, 20.934], [9.336, 2.402, 18.758], [8.032, 3.776, 24.559], [0.445, 2.304, 20.302], [9.666, 0.279, 20.617], [4.801, 3.304, 16.514], [0.547, 8.384, 16.809], [3.765, 8.222, 13.604], [1.718, 7.324, 20.619], [5.274, 7.454, 14.376], [10.494, 8.645, 11.743], [5.679, 10.386, 16.444], [0.816, 0.917, 15.108], [8.861, 10.21, 13.499], [2.224, 8.171, 13.748], [2.565, 1.148, 14.431], [6.373, 1.64, 21.17], [3.566, 2.499, 13.262], [4.283, 3.891, 12.145], [1.136, 7.746, 12.572], [6.069, 5.808, 14.906], [3.428, 3.946, 16.84], [2.16, 7.518, 17.41], [9.681, 7.382, 16.201], [7.156, 9.611, 18.657], [6.655, 1.186, 15.629], [6.874, 8.175, 15.467], [5.584, 3.389, 17.804], [6.106, 8.64, 17.218], [7.701, 0.348, 14.356], [5.063, 1.476, 12.505], [6.533, 8.005, 13.002], [0.424, 10.288, 16.606], [7.363, 7.138, 17.617], [10.278, 0.284, 13.751], [5.319, 2.499, 15.229], [2.968, 7.575, 16.007]]}, "structure_after_r2SCAN": {"cell_angstrom": [10.5, 10.5, 30.0], "elements": "O Si Si O O Si Si O O Si O O Si O O O O O Si O O O O O O O O O Si O O Si O O O Si Si O O O Si O O O Si O O Si O O Si Si Si O Si O O O O Si O O Si Si Si O Si Si O O O O O O Hf O Hf Hf O O O O Hf Hf O Hf O O O O O O Hf Hf O O Hf Hf O O Hf O O Hf Hf O O O O Hf Hf O O Hf O O Hf O O O O O Hf O O Hf O Hf O Hf O O O O Hf O O O Hf O O O O Hf O Be Nb O O Nb Be O Nb Be Be O Be Nb O O O O O O O Nb O O Nb O O O O O O O Be", "tags": "011101000001011010001111010101010000000011110111101000111001010111011001112211222121221112221211221122122221111211211122121212111222221211221121111111111111111111111111111111111", "positions_angstrom": [[0.079, 10.281, 7.792], [6.286, 1.405, 11.287], [6.842, 6.469, 10.332], [1.107, 3.648, 9.96], [1.404, 2.57, 7.588], [7.022, 3.511, 9.186], [5.028, 10.358, 7.156], [2.867, 2.865, 5.478], [10.083, 4.404, 7.812], [9.795, 4.608, 6.2], [2.537, 8.238, 8.56], [3.15, 4.014, 14.246], [1.362, 2.436, 5.967], [9.272, 8.974, 12.45], [4.85, 8.312, 15.981], [9.0, 10.304, 5.633], [8.246, 6.85, 11.074], [5.268, 10.115, 8.735], [1.043, 3.939, 8.388], [8.203, 4.44, 5.849], [8.203, 9.4, 9.264], [6.251, 7.822, 9.643], [10.081, 2.87, 11.914], [0.406, 8.963, 10.212], [4.459, 1.349, 6.853], [7.792, 1.753, 11.832], [0.972, 0.906, 5.576], [3.254, 6.213, 12.026], [0.024, 10.211, 6.154], [8.862, 6.639, 13.644], [4.045, 9.175, 6.623], [3.46, 0.557, 19.618], [6.815, 3.069, 7.632], [0.403, 8.743, 5.633], [2.076, 5.134, 7.993], [9.358, 0.05, 8.844], [3.682, 5.298, 8.215], [0.218, 3.483, 5.44], [10.279, 6.094, 5.75], [7.656, 1.917, 5.513], [4.396, 5.33, 11.321], [10.58, 8.702, 18.453], [5.812, 6.053, 11.527], [2.18, 2.598, 12.127], [0.621, 7.326, 6.373], [4.027, 5.26, 9.769], [3.62, 6.449, 15.067], [6.566, 9.426, 9.567], [6.392, 10.341, 10.892], [2.228, 7.192, 6.163], [9.033, 2.205, 10.894], [4.264, 2.882, 6.324], [7.805, 0.562, 6.378], [8.265, 0.832, 7.923], [3.0, 5.031, 15.5], [6.054, 2.505, 10.073], [6.863, 5.148, 9.356], [6.435, 10.212, 6.374], [4.238, 3.925, 7.581], [1.686, 6.413, 11.75], [4.31, 6.599, 7.462], [1.307, 6.583, 10.205], [3.308, 7.849, 7.172], [0.991, 3.559, 11.565], [1.093, 7.878, 9.23], [9.743, 0.963, 10.123], [7.058, 3.302, 6.061], [8.276, 7.63, 12.521], [0.982, 5.037, 12.244], [5.545, 3.432, 5.444], [0.199, 7.421, 7.958], [8.511, 3.236, 9.772], [7.866, 5.326, 19.294], [3.857, 1.852, 18.78], [4.66, 4.009, 22.799], [0.779, 4.012, 24.274], [6.315, 9.272, 20.23], [3.613, 7.461, 18.961], [6.076, 5.764, 22.316], [3.546, 5.759, 22.511], [3.22, 0.508, 24.322], [1.469, 5.203, 15.959], [7.324, 2.258, 23.9], [1.186, 5.629, 20.253], [8.798, 5.76, 22.511], [7.325, 9.258, 23.9], [0.378, 2.642, 15.557], [2.886, 9.608, 19.02], [2.331, 3.869, 20.531], [8.47, 7.508, 24.323], [6.029, 4.012, 24.271], [6.073, 2.262, 22.314], [8.208, 6.452, 15.499], [2.075, 9.257, 23.901], [7.402, 0.418, 20.757], [2.065, 0.792, 20.457], [2.075, 5.758, 23.902], [4.662, 7.51, 22.8], [1.663, 3.228, 18.261], [7.987, 1.808, 16.951], [2.075, 2.258, 23.899], [0.779, 0.512, 24.273], [7.398, 2.542, 19.713], [9.912, 4.009, 22.799], [9.911, 7.511, 22.8], [0.778, 7.514, 24.276], [0.824, 2.263, 22.316], [8.811, 4.729, 16.54], [10.258, 4.072, 20.74], [9.044, 7.076, 19.021], [6.141, 5.888, 20.212], [3.547, 9.258, 22.511], [10.467, 5.686, 18.554], [7.807, 3.718, 18.091], [8.47, 0.508, 24.322], [5.013, 4.192, 20.562], [8.561, 0.96, 19.126], [5.293, 8.722, 18.475], [3.22, 7.506, 24.324], [3.546, 2.261, 22.51], [2.651, 5.662, 18.861], [8.797, 9.26, 22.511], [10.831, 4.084, 17.087], [3.221, 4.008, 24.325], [10.153, 7.488, 20.671], [9.911, 0.51, 22.798], [4.727, 10.715, 20.604], [3.787, 3.948, 18.874], [7.468, 7.64, 20.233], [4.66, 0.51, 22.798], [6.028, 0.513, 24.272], [0.826, 5.764, 22.317], [8.797, 2.26, 22.51], [6.028, 7.512, 24.275], [1.097, 9.289, 20.189], [0.825, 9.262, 22.315], [2.084, 8.65, 15.008], [5.044, 5.996, 18.605], [7.326, 5.758, 23.901], [6.076, 9.262, 22.316], [4.903, 7.58, 20.701], [9.725, 2.633, 18.528], [8.471, 4.008, 24.324], [0.869, 2.528, 20.072], [10.095, 0.503, 20.371], [5.165, 3.543, 16.292], [0.875, 8.554, 16.604], [4.049, 8.369, 13.365], [2.144, 7.561, 20.39], [5.51, 7.581, 14.217], [10.696, 8.759, 11.712], [6.026, 10.617, 16.262], [1.06, 1.069, 14.955], [9.137, 10.297, 13.387], [2.519, 8.309, 13.564], [2.84, 1.281, 14.407], [6.831, 1.862, 20.962], [3.762, 2.596, 13.198], [4.51, 3.897, 12.008], [1.335, 7.845, 12.509], [6.356, 5.954, 14.795], [3.818, 4.216, 16.655], [2.505, 7.717, 17.216], [10.008, 7.578, 15.974], [7.578, 9.84, 18.398], [6.986, 1.419, 15.439], [7.18, 8.341, 15.244], [5.955, 3.588, 17.583], [6.491, 8.868, 16.995], [8.023, 0.475, 14.247], [5.168, 1.467, 12.462], [6.762, 8.114, 12.837], [0.687, 10.465, 16.454], [7.74, 7.365, 17.416], [10.57, 0.366, 13.584], [5.602, 2.698, 15.022], [3.302, 7.817, 15.829]]}, "run_times": ["melt and quench of 2 cells with the learned potential PET-MAD, 64 runs (177 atoms): 2,100 to 5,420 s each on 4 vCPUs (AMD EPYC, Intel Xeon).", "r²SCAN relaxation, 127 runs (177 atoms): 115 to 738 s each on 16 vCPUs (AMD EPYC, Intel Xeon).", "HSE06 single point, 4 runs (177 atoms): 435 to 541 s each on 16 vCPUs (AMD EPYC)."]}